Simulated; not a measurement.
{"subject": "Segregation of Cl to the coincidence interface of Cu(111) with Ta-terminated rock-salt TaN(111)", "series": ["Guests at the coincidence interface of Cu(111) with Ta-terminated rock-salt TaN(111), in which the guest changes", "Cl at the interfaces of Cu (fcc), in which the other material or the faces that meet changes"], "method": "Plane-wave PAW r²SCAN, at a cutoff of 510 eV, with no spin–orbit coupling, zero-point energy or entropy. The periodic cell has 154 sites and one guest for every 0.72 nm² of the interface, 9.1 Å from its images. Its size is fixed, and its second interface, whose atoms are held, is 14.6 Å away across the Cu. The learned potential PET-MAD proposed forms at the interface from 100 starts. r²SCAN relaxed 9 of those forms, mostly the likeliest to be lowest. The perfect crystal, in a cell of 108 sites, was searched likewise. The starts had the guest both on sites and in holes, and an atom that it replaces goes to the perfect crystal. A guest beside a vacancy wasn't tried, and a large one may lie lower there. Nor was it tried on the sites of the TaN or inside that, where it may lie lower. Relaxations ran to 0.015 eV/Å, looser than the program's default, on 6 k-points with a Gaussian smearing of 0.25 eV. Each energy is a single point on 33 k-points, at a smearing of 0.15 eV, with a search for lower electronic states, extrapolated to no smearing. In those the program solves a few k-points and interpolates to the rest, which isn't its default, and the search's trials take a coarser mesh. The other cells' meshes are about as dense. The other methods are such single points on r²SCAN's lowest structures, scaled to their own volume of Cu: PBEsol (480 eV, lengths × 0.9964) and RPBE (480 eV, lengths × 1.0269). Neighbours are an element's atoms up to 1.25 times as far as its nearest. A segregation energy is a form's energy less that of the guest's lowest form in the perfect crystal, so a negative one means that the interface binds it. Whether the guest would dissolve or precipitate isn't tested.", "known_errors": "In our tests on 6 cases at interfaces, twice the area moved the lowest segregation energy by 0.04 eV on average (8% of the mean size, and at most 0.11 eV), and the change in the work of separation by 0.07 eV on average (8% of the mean size, and at most 0.18 eV). Harder searches on other potentials found a form over 0.05 eV lower, in the bulk or at the interface, in none of 20 random cases, and on the faces in 4 of 20. None of those tests had a compound wire or SiO2. ", "lab_check": "Too few measurements could be compared to pass or fail our segregation energies at interfaces. Against the only one, a loosely measured enthalpy at Al's interface with Al₂O₃, r²SCAN bound the guest too weakly, by 57% of the measured size.", "clean_interface": {"method": "r²SCAN", "surface_cells_of_wire_and_partner": [13, 9], "angle_between_their_shortest_lattice_vectors_deg": 13.9, "wire_strain_percent": 0, "partner_principal_strains_percent": [-2.3, -2.3], "wire_thickness_A": 14.6, "partner_thickness_A": 10.1, "wire_atoms_in_a_full_layer": 13, "wire_atoms_added_at_the_interface": 0, "wires_outer_layers": [{"atoms": 13, "spacing_from_the_partners_first_layer_A": 2.23}], "pairs_across_the_interface": {"Cu-N": {"shortest_A": 3.46}, "Cu-Ta": {"shortest_A": 2.46, "within_3.62_A": {"pairs_per_nm2": 52.8, "mean_A": 2.85}}}, "work_of_separation_J_m2": 4.08, "work_of_parting_one_layer_within_the_wire_J_m2": 2.9, "partner": "Every layer of it has distorted, by 0.15 to 0.3 Å.", "found_by": "learned potentials' searches over translations and the number of the wire's atoms, with the lowest forms relaxed in r²SCAN. The orientation and termination were chosen, and the interface was kept sharp."}, "in_the_perfect_crystal": [{"form": "in place of Cu", "r²SCAN": {"site_without_the_guest": {"neighbours": "12 Cu at a mean 2.53 Å", "Voronoi_volume_A3": 11.4}, "guest_to_neighbours_A": {"Cu": [2.61, 2.61, 2.61, 2.61, 2.61, 2.61, 2.61, 2.61, 2.61, 2.62, 2.62, 2.62]}, "guest_Voronoi_volume_A3": 12.6, "largest_move_of_the_host_A": 0.09, "guest_Bader_charge_e": -0.61, "guest_Hirshfeld_moment_muB": 0.0}, "PBEsol": {"guest_Hirshfeld_moment_muB": 0.0}, "RPBE": {"guest_Hirshfeld_moment_muB": 0.0}}], "at_the_interface": [{"form": "in place of Cu, 1.6 Å from the plane (the tightest site)", "such_places_per_nm2": 1.39, "r²SCAN": {"site_without_the_guest": {"neighbours": "9 Cu at a mean 2.43 Å and 1 Ta at a mean 2.46 Å", "Voronoi_volume_A3": 11.0}, "guest_to_neighbours_A": {"Cu": [2.33, 2.33, 2.35, 2.55, 2.56, 2.57, 2.57, 2.58, 2.61], "Ta": [2.47]}, "guest_Voronoi_volume_A3": 11.6, "largest_move_of_the_host_A": 0.11, "guest_Bader_charge_e": -0.73, "guest_Hirshfeld_moment_muB": 0.0, "segregation_energy_eV": -0.48}, "PBEsol": {"guest_Hirshfeld_moment_muB": 0.0}, "RPBE": {"guest_Hirshfeld_moment_muB": 0.0}}, {"form": "in place of Cu, 0.6 Å from the plane", "such_places_per_nm2": 1.39, "r²SCAN": {"site_without_the_guest": {"neighbours": "9 Cu at a mean 2.56 Å and 3 Ta at a mean 2.87 Å", "Voronoi_volume_A3": 12.5}, "guest_off_that_site_A": 0.71, "guest_to_neighbours_A": {"Cu": [2.36, 2.36, 2.62, 2.75, 2.82], "Ta": [2.38, 2.45, 2.58], "N": [2.99]}, "guest_Voronoi_volume_A3": 13.5, "largest_move_of_the_host_A": 0.28, "guest_Bader_charge_e": -0.8, "guest_Hirshfeld_moment_muB": 0.0, "segregation_energy_eV": -0.45}}, {"form": "in place of Cu, 0.6 Å from the plane", "such_places_per_nm2": 1.39, "r²SCAN": {"site_without_the_guest": {"neighbours": "9 Cu at a mean 2.57 Å and 3 Ta at a mean 2.84 Å", "Voronoi_volume_A3": 12.5}, "guest_off_that_site_A": 0.68, "guest_to_neighbours_A": {"Cu": [2.36, 2.42, 2.58, 2.81, 2.85], "Ta": [2.39, 2.42, 2.58], "N": [2.99]}, "guest_Voronoi_volume_A3": 13.6, "largest_move_of_the_host_A": 0.25, "guest_Bader_charge_e": -0.8, "guest_Hirshfeld_moment_muB": 0.0, "segregation_energy_eV": -0.42}}, {"form": "in place of Cu, 3.2 Å from the plane", "such_places_per_nm2": 1.39, "r²SCAN": {"site_without_the_guest": {"neighbours": "12 Cu at a mean 2.56 Å", "Voronoi_volume_A3": 11.8}, "guest_to_neighbours_A": {"Cu": [2.4, 2.44, 2.44, 2.55, 2.61, 2.63, 2.66, 2.69, 2.85, 2.86, 2.89, 2.98]}, "guest_Voronoi_volume_A3": 13.0, "largest_move_of_the_host_A": 0.21, "guest_Bader_charge_e": -0.61, "guest_Hirshfeld_moment_muB": 0.0, "segregation_energy_eV": -0.37}}, {"form": "in place of Cu, 3.2 Å from the plane", "such_places_per_nm2": 1.39, "r²SCAN": {"site_without_the_guest": {"neighbours": "12 Cu at a mean 2.56 Å", "Voronoi_volume_A3": 11.8}, "guest_to_neighbours_A": {"Cu": [2.41, 2.42, 2.43, 2.56, 2.6, 2.61, 2.64, 2.68, 2.87, 2.88, 2.89]}, "guest_Voronoi_volume_A3": 13.0, "largest_move_of_the_host_A": 0.24, "guest_Bader_charge_e": -0.6, "guest_Hirshfeld_moment_muB": 0.0, "segregation_energy_eV": -0.36}}, {"form": "in place of Cu, 3.2 Å from the plane", "such_places_per_nm2": 1.39, "r²SCAN": {"site_without_the_guest": {"neighbours": "12 Cu at a mean 2.55 Å", "Voronoi_volume_A3": 11.7}, "guest_to_neighbours_A": {"Cu": [2.4, 2.42, 2.45, 2.55, 2.59, 2.62, 2.65, 2.7, 2.86, 2.87, 2.89, 2.96]}, "guest_Voronoi_volume_A3": 13.0, "largest_move_of_the_host_A": 0.21, "guest_Bader_charge_e": -0.6, "guest_Hirshfeld_moment_muB": 0.0, "segregation_energy_eV": -0.3}}, {"form": "in place of Cu, 1.0 Å from the plane (the roomiest site)", "such_places_per_nm2": 1.39, "r²SCAN": {"site_without_the_guest": {"neighbours": "9 Cu at a mean 2.58 Å and 3 Ta at a mean 2.81 Å", "Voronoi_volume_A3": 12.8}, "guest_off_that_site_A": 0.55, "guest_to_neighbours_A": {"Cu": [2.45, 2.5, 2.61, 2.73, 2.85, 3.03], "Ta": [2.48, 2.49, 2.58], "N": [3.22, 3.27, 3.56]}, "guest_Voronoi_volume_A3": 14.2, "largest_move_of_the_host_A": 0.18, "guest_Bader_charge_e": -0.81, "guest_Hirshfeld_moment_muB": 0.0, "segregation_energy_eV": -0.02}}], "lowest_form": {"segregation_energy_eV": {"r²SCAN": -0.48, "PBEsol": -0.56, "RPBE": -0.44}, "agreement": "The methods agree on the sign. In r²SCAN, PBEsol and RPBE the interface binds the guest. They span 0.12 eV, or 21% of the largest."}, "cohesion": {"method": "The cell is parted between its two materials by 13 Å of vacuum, with a dipole correction, and relaxed. The change in the work of separation is the guest's energy on the faces less that in its lowest form at the interface (Rice and Wang's measure), so a positive one strengthens it and a negative one embrittles it. This is ideal brittle parting, with no plasticity, and it matters only as far as the guest gathers there. r²SCAN relaxed 6 of the potential's forms on the faces. The two materials stay joined at the cell's second interface.", "lab_check": "This sort missed its lab check, of the sign of a guest's effect on adhesion. With the guest in the lowest form that counted on either face, r²SCAN (in some cases r²SCAN+rVV10) had the right sign in 12 of 13 cases where it lowers a measured adhesion, and in 6 of 11 where it raises one (3 of 11 before we found values on oxides' faces unsound, and stopped counting them). With the guest kept on the wire's face those were 9 of 13 and 9 of 11. Most of the measurements are loose, and a bare face can be far more reactive than a real one.", "doubts": ["Some of these results are doubtful; see the notes after them."], "with_the_guest_on_the_face_of_the_wire": {"form": "added, 1.9 Å beyond the outermost plane of the face of Cu", "r²SCAN": {"guest_to_neighbours_A": {"Cu": [2.37, 2.37, 2.37]}, "largest_move_of_the_host_A": 0.08, "guest_Bader_charge_e": -0.55, "guest_Hirshfeld_moment_muB": 0.0, "change_in_work_function_eV": 0.1, "segregation_energy_eV": -3.8}, "PBEsol": {"guest_Hirshfeld_moment_muB": 0.0}, "RPBE": {"guest_Hirshfeld_moment_muB": 0.0}, "change_in_work_of_separation_eV_per_guest": {"r²SCAN": -3.31, "PBEsol": -3.02, "RPBE": -2.99}, "at_this_coverage": {"r²SCAN": {"J_m2": -0.74, "percent_of_the_clean_work": -18.1}}, "agreement": "The methods agree on the sign. In r²SCAN, PBEsol and RPBE it lowers the work of this parting, which isn't the easiest. They span 0.32 eV, or 10% of the largest."}, "with_the_guest_on_the_face_of_the_other_material": {"form": "added, 1.8 Å beyond the outermost plane of the face of TaN", "r²SCAN": {"guest_to_neighbours_A": {"Ta": [2.54, 2.55, 2.56], "N": [3.04]}, "largest_move_of_the_host_A": 0.09, "guest_Bader_charge_e": -0.71, "guest_Hirshfeld_moment_muB": 0.0, "change_in_work_function_eV": -0.25, "segregation_energy_eV": -5.52}, "PBEsol": {"guest_Hirshfeld_moment_muB": 0.0}, "RPBE": {"guest_Hirshfeld_moment_muB": 0.0}, "change_in_work_of_separation_eV_per_guest": {"r²SCAN": -5.04, "PBEsol": -4.75, "RPBE": -4.46}, "at_this_coverage": {"r²SCAN": {"J_m2": -1.12, "percent_of_the_clean_work": -27.5}}, "agreement": "The methods agree on the sign. In r²SCAN, PBEsol and RPBE it lowers the work of separation of the interface. They span 0.58 eV, or 12% of the largest."}, "notes_on_the_results": {"doubts": ["The clean Cu parts more easily within itself, so this isn't where the joint would break, and its own atoms may also gain by staying on the other face."]}}, "structure": {"about": "The lowest form at the interface, relaxed in r²SCAN, in Å, from the guest outwards. The interface is normal to z.", "cell": [[8.849, 2.19, 0.0], [-6.321, 6.569, 0.0], [-0.134, -0.083, 24.787]], "atoms": "Cl 0.00 0.00 0.00; Cu -1.33 0.82 -1.73; Cu -0.01 -1.55 -1.74; Cu 1.38 0.78 -1.73; Ta 0.02 0.05 2.47; Cu 0.92 -2.31 0.55; Cu -0.92 2.32 0.56; Cu -2.47 0.38 0.59; Cu 2.49 -0.31 0.58; Cu -1.54 -1.98 0.59; Cu 1.57 2.00 0.55; Cu -2.60 -1.40 -1.56; Cu 2.55 -1.53 -1.56; Cu 0.10 2.99 -1.56; Cu -1.27 -0.71 -3.68; Cu 1.30 -0.73 -3.68; Cu 0.03 1.50 -3.68; Cu -1.23 -3.60 -1.47; Cu -2.49 2.91 -1.48; Ta 2.19 -2.13 2.76; Cu 3.77 0.74 -1.47; Ta 0.82 2.97 2.80; Ta -2.96 -0.79 2.82; Cu -3.80 0.77 -1.52; Ta -2.13 2.25 2.79; Cu 1.28 -3.67 -1.53; Ta 2.99 0.78 2.82; Ta -0.87 -2.96 2.84; Cu 2.58 2.96 -1.53; N -1.15 -1.11 3.91; N 1.60 -0.45 3.98; N -0.41 1.63 3.98; Cu 3.87 -2.29 0.62; Cu -3.86 2.34 0.67; Cu 0.02 -2.94 -3.68; Cu -2.55 1.50 -3.68; Cu 2.58 1.50 -3.67; Cu -4.90 0.02 0.67; Cu 4.93 0.03 0.63; N 0.90 -3.24 4.00; Cu -2.50 -2.91 -3.57; N -3.23 0.98 4.02; Cu -1.25 3.67 -3.57; Cu 3.82 -0.71 -3.57; Cu -3.79 -0.70 -3.62; Cu 2.55 -2.92 -3.62; Cu 1.30 3.68 -3.62; N 2.36 2.33 4.17; Cu 5.08 -1.44 -1.47; Ta 0.37 -1.66 5.41; Ta -1.63 0.45 5.41; Ta 1.10 1.08 5.46; Cu 0.03 0.02 -5.71; Ta 5.08 -1.42 2.84; Ta -5.06 1.46 2.96; N 3.80 -2.65 4.10; Cu -1.25 -2.18 -5.70; N 4.59 0.20 4.22; Cu -1.24 2.23 -5.70; Cu 2.57 0.02 -5.69; Cu -2.52 0.03 -5.72; Cu 1.30 -2.18 -5.72; Cu 1.30 2.22 -5.71; Ta -2.41 -2.31 5.42; Cu -5.03 1.48 -3.65; Ta 3.21 -1.07 5.45; Ta -0.96 3.25 5.45; Cu -6.38 2.09 0.67; Cu 6.40 -2.08 0.63; N -0.13 -0.13 6.94; Ta -4.63 -0.15 5.25; Ta -3.81 2.67 5.40; Cu 3.82 -2.17 -5.66; Cu -3.78 2.21 -5.75; N 0.87 2.98 6.53; N 3.00 0.77 6.54; N -3.12 -0.69 6.70; N -0.83 -3.08 6.74; N 1.96 -2.33 6.85; N -2.26 2.06 6.85; Cu 5.08 0.02 -5.65; Cu -5.02 0.03 -5.74; Cu 0.01 -1.46 -7.73; Cu -1.25 0.78 -7.73; Cu 1.32 0.76 -7.72; N 6.67 -1.97 4.21; Ta 1.71 -0.45 7.98; Ta -0.40 1.73 7.98; Ta -1.47 -1.39 7.97; Cu -2.52 -1.44 -7.75; Cu 2.58 -1.44 -7.74; Cu 0.03 2.98 -7.74; N 5.07 -1.43 6.44; Ta 2.33 2.25 7.97; N -5.13 1.40 6.76; Cu -1.25 -3.64 -7.78; Cu -2.50 2.97 -7.78; Cu 3.85 0.75 -7.77; Ta -6.67 2.00 5.26; Cu 1.29 -3.63 -7.83; Cu -3.76 0.76 -7.84; Cu 2.56 2.94 -7.83; Cu 6.34 -2.16 -5.65; Cu -6.29 2.20 -5.74; Ta -3.49 0.85 8.15; Ta 0.70 -3.51 8.17; Ta 4.54 0.07 7.97; Ta 3.84 -2.63 7.94; Cu 5.09 -1.43 -7.74; N 0.35 -1.71 9.27; N -1.70 0.40 9.27; N 1.10 1.08 9.43; Cu 1.30 -0.75 -9.70; Cu 0.07 1.53 -9.70; Cu -1.27 -0.68 -9.72; N 3.22 -1.06 9.38; N -0.97 3.25 9.38; N -2.63 -2.56 9.39; Cu -0.07 -2.93 -9.84; Cu 2.65 1.42 -9.83; Cu -2.47 1.59 -9.86; N -3.80 2.68 9.24; N -4.80 -0.42 9.29; Ta 6.54 -2.05 7.97; Cu -2.53 -2.88 -9.85; Cu -1.21 3.71 -9.84; Cu 3.85 -0.73 -9.84; Cu -3.71 -0.68 -9.93; Cu 2.52 -2.86 -9.92; Cu 1.29 3.63 -9.92; Ta -0.16 -0.15 10.76; Ta 0.74 2.85 10.65; Ta 2.84 0.68 10.66; Ta -3.07 -0.81 10.60; Ta -0.88 -3.02 10.61; Ta -2.27 2.04 10.64; Ta 2.00 -2.33 10.64; Cu -5.02 1.48 -9.94; Cu 0.05 0.06 -11.55; N -6.94 1.79 9.30; Ta 4.94 -1.57 10.54; Ta -5.14 1.38 10.51; Cu 2.47 -0.37 -11.89; Cu 0.90 -2.23 -11.92; Cu 1.57 1.93 -11.91; Cu -1.51 -1.88 -11.93; Cu -0.84 2.34 -11.92; Cu -2.36 0.39 -11.95; Cu 3.92 -2.30 -12.01; Cu -3.84 2.35 -12.03; Cu -4.85 0.03 -12.05; Cu 4.93 0.02 -12.03; Cu -6.35 2.07 -12.05; Cu 6.45 -2.01 -12.02"}, "run_times": ["relaxations with the learned potential PET-MAD, which propose the guest's sites, 3 runs (108 to 154 atoms): 149 to 370 s each on 16 vCPUs (AMD EPYC, Intel Xeon).", "r²SCAN relaxation, 4 runs (108 to 109 atoms): 95 to 418 s each on 8 vCPUs (AMD EPYC, Intel Xeon).", "r²SCAN single point, with a search for lower electronic states, in the DFT code, 4 runs (108 to 154 atoms): 36 to 99 s each on one H200.", "PBEsol stresses of the perfect crystal, for its lattice, in the DFT code (1 atoms): 4 s on 16 vCPUs (AMD EPYC).", "PBEsol single point, with a search for lower electronic states, in the DFT code, 3 runs (108 to 154 atoms): 22 to 44 s each on one H200.", "RPBE stresses of the perfect crystal, for its lattice, in the DFT code (1 atoms): 5 s on 16 vCPUs (AMD EPYC).", "RPBE single point, with a search for lower electronic states, in the DFT code, 2 runs (108 to 154 atoms): 23 to 50 s each on one H200.", "RPBE single point, with a search for lower electronic states, in the DFT code, 5 runs (108 to 155 atoms): 30 to 77 s each on one H100.", "r²SCAN relaxation, in which at least one calculation stopped for want of memory: 222 s on 8 vCPUs (AMD EPYC).", "r²SCAN relaxation, 12 runs (154 to 155 atoms): 307 to 903 s each on 16 vCPUs (AMD EPYC, Intel Xeon).", "r²SCAN single point, with a search for lower electronic states, in the DFT code, 8 runs (154 to 155 atoms): 62 to 216 s each on one H100.", "r²SCAN single point, with a search for lower electronic states, in the DFT code, 2 runs (154 atoms): 1,247 to 1,570 s each on 16 vCPUs (AMD EPYC).", "PBEsol single point, with a search for lower electronic states, in the DFT code, 4 runs (154 to 155 atoms): 33 to 60 s each on one H100.", "PBEsol single point, with a search for lower electronic states, in the DFT code (154 atoms): 705 s on 16 vCPUs (AMD EPYC).", "RPBE single point, with a search for lower electronic states, in the DFT code (154 atoms): 667 s on 16 vCPUs (AMD EPYC).", "r²SCAN relaxation (154 atoms): 34 s on one H200.", "r²SCAN relaxation, 7 runs (154 to 155 atoms): 25 to 37 s each on one H100."]}